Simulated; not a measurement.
{"formula": "Zr4TiZn7", "space_group": "P-1", "property": "altermagnetism and spin splitting", "method": {"name": "r²SCAN", "program": "dft", "known_error": "Its classing of a given order agreed with a second analysis for all 137 antiferromagnets in our tests, so it is as sure as the calculated order and structure."}, "notes": ["In the calculated order, spins are opposed in all of the Ti–Ti pairs at 5.48 Å and in none at 5.58 Å. The real crystal's pattern can be another.", "The remaining notes are on the crystal's structure and ground state.", "r²SCAN can give a metal moments that are too large, or that the real one lacks, and can choose the wrong order."], "structure": {"cell": {"a": 5.482, "b": 5.577, "c": 7.831, "alpha": 79, "beta": 75.4, "gamma": 65.1}, "sites": [["Zr", "2i", 0.1509, 0.2616, 0.6269], ["Zr", "2i", 0.4847, 0.3528, 0.2043], ["Ti", "1a", 0, 0, 0], ["Zn", "1c", 0, 0.5, 0], ["Zn", "2i", 0.0433, 0.1797, 0.2886], ["Zn", "2i", 0.3294, 0.7363, 0.4557], ["Zn", "2i", 0.4915, 0.1534, 0.8705]], "relaxed_in": "r²SCAN", "starting_structure": "a calculated one from the Alexandria database"}, "values": {"is_altermagnet": false, "largest_spin_moment_within_a_sphere_μB": 0.88}, "ground_state": {"method": "r²SCAN", "program": "dft", "energy_above_hull_meV_per_atom": 106, "magnetic_order": "antiferromagnetic"}, "notes_on_the_results": {"notes": ["It isn't an altermagnet, since a translation takes one spin's atoms to the other's, which makes the two spins' bands the same at every k-point. None of the orders that were searched is one."]}}